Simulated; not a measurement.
{"formula": "NiCuZnAl", "space_group": "P4mm", "property": "electric field gradients and quadrupole couplings", "method": {"name": "r²SCAN", "program": "our DFT code", "known_error": "In our tests on 74 crystals, 83 quadrupole couplings of various elements lay typically 10% from the measured ones, and within 25% four times in five, though small ones can be far off."}, "notes": ["The gradients are for atoms at rest. Vzz is the tensor's principal value of largest size. A coupling is the size of eQVzz/h, for the isotope's tabulated quadrupole moment Q (Stone, IAEA, INDC(NDS)-0833, 2021).", "The gradient at Ni is less sure than the known error says. In our repeats of gradients over 0.3 × 10²¹ V/m² that passed our other checks, our DFT code's and VASP's sizes differed by over a quarter at 17 of 48 sites of Ni and 12 of 44 of Ir, against 4% of all others."], "caution": "Some of these results are doubtful; see the notes after them.", "structure": {"cell": {"a": 2.892, "c": 5.811}, "sites": [["Ni", "1a", 0, 0, 0], ["Cu", "1a", 0, 0, 0.4912], ["Zn", "1b", 0.5, 0.5, 0.7489], ["Al", "1b", 0.5, 0.5, 0.2284]], "relaxed_in": "r²SCAN", "starting_structure": "a calculated one from the Alexandria database"}, "values": {"sites": {"Ni": {"Vzz_1e21_V_per_m2": 0.66, "asymmetry": 0.0, "isotope": "61Ni", "quadrupole_coupling_size_MHz": 2.58, "highest_NQR_line_MHz": 1.29}, "Cu": {"Vzz_1e21_V_per_m2": -0.81, "asymmetry": 0.0, "Vzz_axis": "along c", "isotope": "63Cu", "quadrupole_coupling_size_MHz": 4.33, "highest_NQR_line_MHz": 2.17}, "Zn": {"Vzz_1e21_V_per_m2": -0.1, "asymmetry": 0.0, "isotope": "67Zn", "quadrupole_coupling_size_MHz": 0.305, "highest_NQR_line_MHz": 0.092}, "Al": {"Vzz_1e21_V_per_m2": 0.21, "asymmetry": 0.0, "isotope": "27Al", "quadrupole_coupling_size_MHz": 0.76, "highest_NQR_line_MHz": 0.228}}}, "ground_state": {"method": "r²SCAN", "program": "our DFT code", "energy_above_hull_meV_per_atom": 59, "magnetic_order": "none"}, "notes_on_the_results": {"notes": ["By Löwdin's projections, Cu's d orbitals hold 9.76 electrons, and dxy + dx²−y² − (dxz + dyz)/2 − dz² is 0.00, with z along the axis of Vzz. These counts move charge from anions to cations, so they compare only between sites with like neighbours, and to about 0.03 electron. A positive imbalance makes Vzz more positive, but uneven p orbitals, which aren't counted, often outweigh it.", "At Ni, Zn and Al, a coarser mesh of k-points may change the gradient by up to a quarter, or by 0.04 × 10²¹ V/m² where it is small."]}, "run_times": {"this_property": ["Our DFT code, r²SCAN single point with electric field gradients (4 atoms, 20,384 k-points): 28 s on 16 vCPUs (AMD EPYC).", "Our DFT code, r²SCAN single point with electric field gradients (4 atoms, 7,938 k-points): 42 s on 4 vCPUs (AMD EPYC).", "Our DFT code, r²SCAN single point (4 atoms, 4,096 k-points): 34 s on 4 vCPUs (AMD EPYC).", "Together these used 13 vCPU-minutes."]}}